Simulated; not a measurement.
{"formula": "Ti6ZnIn", "space_group": "P4/mmm", "property": "relaxed structure and formation energy", "method": {"name": "r²SCAN", "program": "dft", "known_error": "On alloys and other crystals with few anions or none in our tests, it missed measured formation enthalpies by 0.05 eV per atom and volumes by 1.5% on average. Its competing phases and elements may have used any of our builds. Put on one zero, their energies agreed within 0.13 meV per atom in nine of ten, but about one magnetic run in fifty ended in another state."}, "notes": ["A learned potential took the relaxation's first steps, and DFT finished it. No distortion of lower symmetry was looked for, except any that an order of spins or orbitals brings, so the crystal may be unstable against one.", "The hull is built from a list of measured and predicted phases of these elements, in the same method. Most of those were relaxed by a learned potential and then loosely by DFT, which in a few left the potential's cell as it was.", "In our tests the cohesive energies of 22 transition metals missed by 0.4 eV per atom on average, and a compound carries its elements' errors in proportion.", "The states at the Fermi level are averaged over about 0.1 eV.", "A label such as Ti1 counts that element's sites, in the structure's order.", "The formation energy is relative to ω-Ti (lower in r²SCAN than its usual form), hcp Zn and tetragonal In.", "r²SCAN can give a metal moments that are too large, or that the real one lacks, and can choose the wrong order."], "caution": "Some of these results are doubtful; see the notes after them.", "structure": {"cell": {"a": 4.115, "c": 8.097}, "sites": [["Ti", "1a", 0, 0, 0], ["Ti", "1b", 0, 0, 0.5], ["Ti", "4i", 0, 0.5, 0.2405], ["Zn", "1c", 0.5, 0.5, 0], ["In", "1d", 0.5, 0.5, 0.5]], "relaxed_in": "r²SCAN", "before_relaxation": {"source": "a calculated one from the Alexandria database", "space_group": "P4/mmm", "cell": {"a": 4.098, "c": 8.143}, "sites": [["Ti", "1a", 0, 0, 0], ["Ti", "1b", 0, 0, 0.5], ["Ti", "4i", 0, 0.5, 0.2403], ["Zn", "1c", 0.5, 0.5, 0], ["In", "1d", 0.5, 0.5, 0.5]]}}, "values": {"formation_energy_eV_per_atom": -0.142, "energy_above_hull_meV_per_atom": 24, "cohesive_energy_eV_per_atom": 4.14, "band_gap_eV": 0.0, "states_at_fermi_level_per_eV_per_atom": 0.84, "unenhanced_sommerfeld_coefficient_mJ_per_K2_per_mol_of_atoms": 1.98, "density_g_per_cm3": 5.66, "volume_Å3_per_atom": 17.14, "magnetic_order": "antiferromagnetic", "kind_of_order_is_decided_in_this_method": false, "net_moment_μB_per_formula_unit": 0.0, "dimensions_of_bonding": 3, "is_polar": false, "nearest_neighbours_Å": {"Ti–Ti": 2.83, "Ti–Zn": 2.83, "Ti–In": 2.91}, "neighbours": {"Ti1": "8 Ti at 2.83 Å and 4 Zn at 2.91 Å [cuboctahedron]", "Ti2": "4 In at 2.91 Å and 8 Ti at 2.94 Å [cuboctahedron]", "Ti3": "8 Ti (2 at 2.83, 4 at 2.91 and 2 at 2.94 Å), 2 Zn at 2.83 Å and 2 In at 2.94 Å [cuboctahedron]", "Zn": "12 Ti (8 at 2.83 and 4 at 2.91 Å) [cuboctahedron]", "In": "12 Ti (4 at 2.91 and 8 at 2.94 Å) [cuboctahedron]"}, "lowest_mixture_of_other_formulas": [{"formula": "Ti3In", "space_group": "I4/mmm", "share_of_atoms": 0.5, "formation_energy_eV_per_atom": -0.197, "structure_is_from": "the Materials Project"}, {"formula": "Ti2Zn", "space_group": "I4/mmm", "share_of_atoms": 0.375, "formation_energy_eV_per_atom": -0.18, "structure_is_from": "the Materials Project"}, {"formula": "Ti", "share_of_atoms": 0.125}], "energy_above_that_mixture_meV_per_atom": 24}, "notes_on_the_results": {"notes": ["Another structure of this formula, one from OQMD in space group Pm-3, lies 4 meV per atom above the crystal, which counts as a tie, and has nearly the same volume.", "The magnetic order is undecided, since the lowest states are too close to rank with confidence.", "Against the structure on which the magnetic orders were first compared, the lowest one's relaxation strains the crystal by up to 1.9%."]}, "run_times": {"relaxation_and_ground_state": ["The learned potential PET-MAD, first guess at the structure, which DFT may not use (8 atoms): 12 s on 4 vCPUs (Intel Xeon).", "r²SCAN single point, 16 runs (8 atoms): from 10 s (64 k-points, spin-polarised) to 88 s (648 k-points, spin-polarised) on 4 vCPUs (Intel Xeon), summing to 11 min.", "r²SCAN single point, 8 runs (16 atoms, spin-polarised, light settings): from 10 s (150 k-points) to 46 s (147 k-points) on 16 vCPUs, summing to 2.9 min.", "r²SCAN relaxation, 3 runs (8 atoms, 294 k-points, spin-polarised): from 9 s (4 steps) to 37 s (5 steps) on 16 vCPUs, summing to 59 s.", "r²SCAN relaxation (8 atoms, 294 k-points, 5 steps): 23 s on 4 vCPUs (Intel Xeon).", "r²SCAN single point with band energies (8 atoms, 648 k-points, bands at 165 k-points, spin-polarised): 28 s on 16 vCPUs (Intel Xeon).", "Together these used 2.0 vCPU-hours."]}}